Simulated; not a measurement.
{"formula": "C10H10Cl2N2Si", "space_group": "P-1", "property": "orbital make-up of the electronic states", "method": {"name": "r²SCAN+rVV10, with Löwdin's projections of the states", "program": "our DFT code", "known_error": "In our tests on 61 crystals, our DFT code and VASP agreed within 0.05 eV on a centre and 1 point on a share nine times in ten, but another choice of orbitals often changes a share by 10 to 60% of itself, and typically moves a centre by 0.1 eV, or by 0.3 for an early metal's d and 0.7 for a metal's p."}, "notes": ["Our DFT code projects the states on free atoms' orbitals, made orthogonal by Löwdin's method, and our own script averages over energy, so counts and shares are approximate.", "A shell's centre is the mean energy of the middle 80% of its filled states, over all its element's atoms, and its marks are the means around their 10% and 90% points. Its count includes its share of the bonds, so a formally empty shell has one too.", "Energies are from the valence-band top, and states are counted down to −12 eV. A shell may have gaps between its marks, so its centre is a mean and needn't be a level. Weight in a distant band can pull a mark far out, and the centre too.", "The shares of the highest filled and the lowest empty state are means over any states that are degenerate with them. Those within 0.3 eV can differ, since a flatter band nearby can outweigh that state.", "The rest of the states lies in shells that aren't named, such as most elements' outer s, or in no orbital, as between the atoms.", "The remaining notes are on the crystal's structure and ground state.", "In a crystal of molecules, the gap in r²SCAN+rVV10 was typically 35 to 45% narrower than by G₀W₀ in our tests."], "caution": "Some of these results are doubtful; see the notes after them.", "structure": {"cell": {"a": 7.209, "b": 7.451, "c": 11.407, "alpha": 77.79, "beta": 78.04, "gamma": 64.4}, "sites": [["N", "2i", 0.1365, 0.2532, 0.3419], ["N", "2i", 0.3073, 0.2916, 0.1293], ["H", "2i", 0.051, 0.2333, 0.9038], ["H", "2i", 0.1467, 0.7563, 0.8889], ["H", "2i", 0.1521, 0.0592, 0.5009], ["H", "2i", 0.1888, 0.7116, 0.4004], ["H", "2i", 0.228, 0.2826, 0.7233], ["H", "2i", 0.3813, 0.3747, 0.5156], ["H", "2i", 0.4131, 0.9128, 0.37], ["H", "2i", 0.4455, 0.4371, 0.8396], ["H", "2i", 0.4302, 0.0481, 0.8284], ["H", "2i", 0.4553, 0.8558, 0.9975], ["Si", "2i", 0.3891, 0.064, 0.2587], ["C", "2i", 0.0367, 0.4339, 0.279], ["C", "2i", 0.0588, 0.2044, 0.4547], ["C", "2i", 0.0804, 0.6313, 0.0723], ["C", "2i", 0.1294, 0.6659, 0.4916], ["C", "2i", 0.1412, 0.4595, 0.1566], ["C", "2i", 0.15, 0.4277, 0.6719], ["C", "2i", 0.1906, 0.6248, 0.9568], ["C", "2i", 0.2353, 0.4801, 0.5561], ["C", "2i", 0.3564, 0.4476, 0.9288], ["C", "2i", 0.4124, 0.2837, 0.0182], ["Cl", "2i", 0.1819, 0.9507, 0.1955], ["Cl", "2i", 0.4255, 0.8009, 0.6812]], "relaxed_in": "r²SCAN+rVV10", "starting_structure": "a measured one from the Crystallography Open Database"}, "values": {"filled_shells": {"N 2p": {"electrons_per_atom": 3.5, "centre_eV": -5.41, "lower_mark_eV": -10.4, "upper_mark_eV": -1.5}, "H 1s": {"electrons_per_atom": 0.8, "centre_eV": -4.74, "lower_mark_eV": -9.3, "upper_mark_eV": -0.6}, "Si 3p": {"electrons_per_atom": 1.8, "centre_eV": -3.39, "lower_mark_eV": -6.1, "upper_mark_eV": -0.8}, "C 2p": {"electrons_per_atom": 2.8, "centre_eV": -5.0, "lower_mark_eV": -10.0, "upper_mark_eV": -1.4}, "Cl 3p": {"electrons_per_atom": 5.5, "centre_eV": -1.12, "lower_mark_eV": -3.3, "upper_mark_eV": -0.3}}, "shares_within_0.3_eV_of_the_valence_band_top_percent": {"Cl 3p": 51, "H 1s": 30, "C 2p": 8, "Si 3p": 6, "N 2p": 2, "the rest": 3}, "shares_within_0.3_eV_of_the_conduction_band_bottom_percent": {"C 2p": 68, "N 2p": 25, "Cl 3p": 2, "the rest": 3}, "shares_of_the_highest_filled_state_percent": {"Cl 3p": 54, "H 1s": 32, "Si 3p": 6, "C 2p": 4, "N 2p": 2, "the rest": 3}, "shares_of_the_lowest_empty_state_percent": {"C 2p": 65, "N 2p": 29, "Cl 3p": 3, "the rest": 4}}, "ground_state": {"method": "r²SCAN+rVV10", "program": "our DFT code", "energy_above_hull_meV_per_atom": 249, "magnetic_order": "none"}, "notes_on_the_results": {"notes": ["What a shell has below the lowest energy that is counted, as in the 2s bands of N, O and F, is left out, so its count can be short. That limit may run through a band here, so the marks and centres of N 2p may depend on it."]}, "run_times": {"this_property": ["Our DFT code, r²SCAN+rVV10 single point with density of states (50 atoms, 48 k-points, 405-point k-mesh for the density of states): 83 s on 16 vCPUs (AMD EPYC)."]}}